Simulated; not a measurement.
{"formula": "Na2Te", "space_group": "Fm-3m", "property": "relaxed structure and ground state", "method": {"name": "HSEsol", "program": "dft", "in_general": "The crystal is relaxed with density functional theory in a plane-wave PAW code, using HSEsol, a hybrid of PBEsol with a quarter of exact exchange at short range, with spin. DFT starts from a learned potential's guess (PET-MAD or PET-OMat) where that lies near the starting structure, and from the starting structure too where the guess goes far. A few collinear magnetic orders are tried wherever a moment survives, and the relaxation keeps the starting symmetry unless such an order lowers it. All this is at 0 K, for perfectly ordered crystals, without zero-point energy, spin–orbit coupling, a Hubbard U or long-range dispersion forces. Here r²SCAN relaxes each crystal first and searches its magnetic orders. HSEsol then relaxes it again on a coarser k-mesh, and its energy is corrected to the usual mesh by the change that r²SCAN shows between the two. In HSE06, where we tested it, that leaves an error of about 2 meV per atom in an insulator, and up to 20 in a metal. Where both functionals give a crystal no moments and a gap of over 0.15 eV, and r²SCAN shows that the coarser mesh displaces its structure, that is corrected in the same way.", "caveats": ["Spin–orbit coupling, which is left out, may narrow this gap. In our tests on 257 tellurides, pooled over methods from PBE and r²SCAN to hybrids and G₀W₀, it took 0.2 eV off the gap in the median, and up to 0.6.", "HSEsol keeps HSE06's screening length, which HSE06's authors chose partly by its agreement with 13 solids' measured band gaps, and this crystal may have been among them."]}, "structure": {"cell": {"a": 7.233}, "sites": [["Na", "8c", 0.25, 0.25, 0.25], ["Te", "4a", 0, 0, 0]], "relaxed_in": "HSEsol", "starting_structure": "a measured one from the Crystallography Open Database", "before_relaxation": {"space_group": "Fm-3m", "cell": {"a": 7.331}, "sites": [["Na", "8c", 0.25, 0.25, 0.25], ["Te", "4a", 0, 0, 0]]}}, "values": {"volume_Å3_per_atom": 31.53, "density_g_per_cm3": 3.05, "formation_energy_eV_per_atom": -1.044, "band_gap_eV": 2.84, "least_direct_gap_eV": 2.84, "magnetic_order": "none"}, "measured": ["Measured at an unlisted temperature: a = 7.331 Å (Klemm et al., Zeitschrift für anorganische und allgemeine Chemie 241, 281, 1939; COD 1538741). Cells that old were often given in kX units, and so may be 0.2% too short. The relaxed volume is 4.0% smaller."], "notes_on_the_results": {"notes": ["Relaxed Na₂Te: space group Fm-3m, 3 atoms in the primitive cell, 31.53 Å³ per atom, 3.05 g/cm³", "Neighbours: Na has 4 Te at 3.13 Å [NaTe₄ tetrahedron]. Te has 8 Na at 3.13 Å [TeNa₈ cube]. The shortest Na–Na distance is 3.62 Å.", "Formation energy: −1.044 eV per atom, from bcc Na (space group Im-3m) and trigonal Te (space group P3_121).", "Magnetism: no moments.", "r²SCAN had relaxed the crystal to 32.14 Å³ per atom.", "Band gap (HSEsol): 2.84 eV, direct, at Γ. Spin–orbit coupling, which is left out, may narrow this gap. In our tests on 257 tellurides, pooled over methods from PBE and r²SCAN to hybrids and G₀W₀, it took 0.2 eV off the gap in the median, and up to 0.6. On this structure r²SCAN's gap is 2.72 eV, and direct."]}, "run_times": {"this_calculation": ["The learned potential PET-MAD, first guess at the structure, which DFT may not use (3 atoms): 10 s on 4 vCPUs (AMD EPYC).", "r²SCAN single point, 4 runs (3 atoms): from 1 s (432 k-points) to 3 s (7×7×7 k-mesh) on 4 vCPUs (AMD EPYC), summing to 8 s.", "r²SCAN relaxation (3 atoms, 5×5×5 k-mesh, 4 steps): 3 s on 4 vCPUs (AMD EPYC).", "HSEsol relaxation (3 atoms, 4×4×4 k-mesh, 4 steps): 15 s on 16 vCPUs (AMD EPYC).", "r²SCAN single point with band energies, 2 runs (3 atoms, 5×5×5 k-mesh): 1 s (bands at 2 k-points) and 2 s (bands at 29 k-points) on 4 vCPUs (AMD EPYC).", "HSEsol single point (3 atoms, 5×5×5 k-mesh): 9 s on 16 vCPUs (AMD EPYC).", "Together these used 8.0 vCPU-minutes."]}}